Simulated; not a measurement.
{"material": "amorphous Hf₅₄Al₂₇Si₁₉ oxide", "family": "amorphous high-κ oxides", "design": {"base": "Hf", "second": "Al", "second_percent": 27, "third": "Si", "third_percent": 19, "fourth": null, "fourth_percent": 0, "nitrogen": 0}, "nominal_atomic_percent": {"Al": 9.42, "Hf": 18.85, "O": 65.1, "Si": 6.63}, "method": "One cell of this glass, which learned potentials quenched from the melt and DFT then relaxed. One cell's values scatter about the glass's. Springs kept the hot anions from pairing. So fast a quench leaves more disorder than a real glass has, and the composition may really crystallise or unmix. VASP then calculated the cells in r²SCAN+rVV10 at one k-point, without spin. A cell counts as relaxed if no force is over 0.15 eV/Å. A learned potential proposes how the ions follow a strain or a field, and directions in which it slides are pinned. That can leave one cell's modulus a fifth too high. The moduli are Voigt's averages, an upper bound. Neighbours are counted within 1.32 times the cation's usual distance to its three nearest anions, and their means are over the cations. The mean bond length averages each kind of bond's median. The formation energy is from the elements' crystals and molecules, whose runs had their own cutoff and k-meshes, with no correction. The electrons' responses are plain r²SCAN's. The spectrum is of independent electrons on a finer mesh, with the empty bands raised by HSE06's shift. Tauc's line is fitted where α is 30,000 to 200,000 per cm, and no gap is given where it ends well below the cells' lowest transitions. The index is at 633 nm, from ε∞ in a finite field, with that spectrum's dispersion.", "check_against_measurements": {"summary": "Against measurements on dense films and bulk glasses of oxides and oxynitrides, this method's mean error, and its root-mean-square error in a change, were: density 1% low and 5% (45 cases); Young's modulus 18% low and 21% (29 cases); index 1% high and 3% (34 cases); dielectric constant κ 3% low and 37% (76 cases); Tauc gap 13% low and 23% (31 cases, and 1 with no value). Over amorphous materials of all sorts, they were 1% high and 2% for 50 bond lengths, and 1% high and 13% for 53 coordination numbers. No formation energy or thermal conductivity was compared.", "properties": {"density": {"bar": "met", "least_change_taken_as_resolved": "12%"}, "Young's modulus": {"bar": "missed, with an error in a change of 21% (23% among films), against a bar of 11% and 64% for predicting no change", "least_change_taken_as_resolved": "26%"}, "refractive index": {"bar": "missed, with an error in a change of 4.1% among films, against a bar of 3.5% and 19% for predicting no change", "least_change_taken_as_resolved": "7%"}, "dielectric constant κ": {"bar": "missed, with an error in a change of 37% (45% among films), against a bar of 15% and 90% for predicting no change", "least_change_taken_as_resolved": "57%"}, "Tauc gap": {"bar": "missed, with an error in a change of 23%, against a bar of 9% and 39% for predicting no change", "least_change_taken_as_resolved": "26%"}, "mean bond length": {"bar": "missed, with an error in a change of 2.7% among films, against a bar of 2% and 22% for predicting no change", "least_change_taken_as_resolved": "4%"}, "mean coordination number": {"bar": "missed, with an error in a change of 13% (15% among films), against a bar of 10% and 69% for predicting no change", "least_change_taken_as_resolved": "17%"}}}, "atoms_in_the_cell": {"Al": 10, "Hf": 19, "O": 65, "Si": 6}, "density_g_per_cm3": 5.894, "youngs_modulus_gpa": 86.152, "mean_coordination": 5.029, "mean_bond_length_angstrom": 1.945, "formation_energy_ev_per_atom": -3.419, "static_dielectric_constant": 10.368, "refractive_index": 1.788, "tauc_gap_ev": 6.084, "bulk_modulus_gpa": 73.077, "shear_modulus_gpa": 33.046, "electronic_dielectric_constant": 3.126, "hse06_gap_between_levels_at_gamma_ev": 5.609, "failures": [], "structure_from_the_learned_potential": {"cubic_cell_side_angstrom": 11.129, "positions_angstrom": {"Al": [[6.972, 6.455, 2.101], [1.884, 2.524, 3.641], [4.409, 2.233, 1.191], [1.942, 9.349, 3.607], [0.553, 2.841, 9.652], [10.268, 0.729, 10.285], [6.863, 4.49, 4.497], [0.07, 9.622, 5.868], [2.122, 8.685, 0.995], [5.947, 10.234, 5.088]], "Hf": [[8.682, 8.929, 3.808], [10.614, 1.928, 6.333], [0.136, 8.593, 9.059], [4.75, 1.3, 9.055], [6.82, 6.318, 9.936], [7.202, 3.115, 1.732], [4.42, 9.334, 10.163], [7.653, 9.818, 9.626], [6.621, 10.651, 1.526], [4.931, 8.466, 2.982], [1.788, 0.199, 8.097], [7.344, 1.564, 5.94], [10.036, 9.154, 0.843], [2.415, 3.245, 6.614], [3.844, 5.083, 2.564], [3.273, 8.576, 6.65], [1.57, 0.514, 1.204], [9.835, 0.818, 3.122], [8.052, 2.566, 9.189]], "O": [[9.45, 8.753, 9.94], [5.17, 6.599, 2.195], [8.367, 10.628, 2.714], [2.821, 10.246, 0.457], [5.069, 3.694, 1.949], [8.346, 7.918, 5.481], [0.972, 9.733, 2.168], [5.151, 0.602, 5.52], [0.798, 2.203, 7.97], [0.643, 8.427, 11.091], [8.841, 2.34, 7.242], [6.792, 2.748, 4.471], [7.645, 6.31, 0.515], [4.315, 2.304, 10.601], [5.283, 5.33, 4.621], [10.47, 0.064, 0.83], [8.845, 2.185, 2.135], [7.544, 4.63, 8.613], [9.704, 8.034, 2.397], [5.061, 5.766, 10.429], [9.99, 2.475, 9.868], [5.912, 6.032, 7.132], [8.026, 9.66, 0.51], [3.007, 10.734, 6.438], [6.323, 8.23, 9.89], [2.893, 8.156, 2.638], [2.805, 5.992, 9.247], [4.259, 8.602, 8.309], [5.893, 10.256, 3.342], [5.985, 1.416, 1.529], [1.104, 1.539, 10.689], [0.339, 0.139, 6.477], [1.459, 4.779, 7.349], [4.836, 8.86, 5.177], [7.747, 9.38, 7.703], [8.278, 6.831, 7.829], [0.644, 1.412, 2.932], [5.879, 10.871, 10.143], [3.437, 10.899, 9.223], [1.482, 8.797, 5.191], [7.023, 7.938, 3.038], [10.215, 8.714, 7.102], [10.279, 10.061, 4.412], [7.536, 10.773, 5.473], [7.351, 3.255, 10.936], [0.303, 6.702, 8.697], [3.5, 6.674, 6.111], [5.207, 9.279, 1.142], [4.159, 4.131, 6.608], [3.121, 10.659, 3.841], [0.781, 2.926, 5.256], [7.901, 4.861, 5.856], [2.454, 4.175, 3.556], [2.942, 5.375, 0.84], [0.886, 4.454, 9.926], [2.97, 1.892, 4.943], [3.304, 7.764, 11.034], [7.406, 4.905, 2.86], [0.119, 10.777, 9.237], [6.469, 1.777, 7.995], [2.911, 1.833, 2.005], [8.525, 0.551, 9.737], [9.27, 1.568, 4.871], [1.633, 9.216, 7.848], [3.229, 1.86, 7.837]], "Si": [[4.66, 5.579, 6.142], [3.512, 6.161, 10.679], [3.566, 0.411, 5.142], [7.466, 5.516, 7.227], [8.63, 8.247, 7.012], [1.331, 5.485, 8.786]]}}, "structure_relaxed_by_dft": {"cubic_cell_side_angstrom": 11.111, "positions_angstrom": {"Al": [[6.957, 6.465, 2.092], [1.879, 2.511, 3.636], [4.398, 2.246, 1.19], [1.925, 9.319, 3.601], [0.549, 2.849, 9.638], [10.245, 0.738, 10.27], [6.858, 4.482, 4.479], [0.089, 9.6, 5.891], [2.111, 8.658, 0.988], [5.977, 10.189, 5.112]], "Hf": [[8.7, 8.885, 3.813], [10.596, 1.934, 6.326], [0.12, 8.596, 9.044], [4.735, 1.306, 9.041], [6.829, 6.33, 9.908], [7.178, 3.125, 1.726], [4.401, 9.332, 10.165], [7.623, 9.819, 9.614], [6.629, 10.649, 1.558], [4.916, 8.478, 2.984], [1.782, 0.213, 8.086], [7.338, 1.551, 5.926], [10.002, 9.134, 0.837], [2.42, 3.238, 6.571], [3.846, 5.089, 2.598], [3.26, 8.559, 6.641], [1.562, 0.509, 1.196], [9.821, 0.805, 3.115], [8.038, 2.566, 9.167]], "O": [[9.411, 8.737, 9.913], [5.161, 6.61, 2.196], [8.39, 10.568, 2.711], [2.808, 10.217, 0.442], [5.061, 3.698, 1.958], [8.296, 7.886, 5.482], [0.967, 9.721, 2.159], [5.171, 0.584, 5.522], [0.786, 2.209, 7.959], [0.636, 8.416, 11.063], [8.826, 2.351, 7.228], [6.786, 2.743, 4.454], [7.642, 6.334, 0.509], [4.306, 2.323, 10.583], [5.273, 5.32, 4.593], [10.454, 0.066, 0.827], [8.798, 2.144, 2.131], [7.523, 4.621, 8.596], [9.705, 7.996, 2.385], [5.076, 5.753, 10.412], [9.97, 2.483, 9.856], [5.9, 6.037, 7.103], [8.006, 9.654, 0.505], [3.024, 10.711, 6.437], [6.292, 8.236, 9.888], [2.878, 8.13, 2.629], [2.817, 5.957, 9.238], [4.206, 8.57, 8.32], [5.913, 10.249, 3.367], [5.968, 1.42, 1.525], [1.11, 1.539, 10.66], [0.342, 0.147, 6.464], [1.47, 4.765, 7.329], [4.844, 8.837, 5.191], [7.692, 9.368, 7.69], [8.253, 6.83, 7.842], [0.645, 1.399, 2.925], [5.855, 10.875, 10.103], [3.421, 10.888, 9.206], [1.488, 8.77, 5.19], [7.014, 7.955, 3.023], [10.172, 8.714, 7.098], [10.288, 10.02, 4.417], [7.569, 10.739, 5.471], [7.335, 3.256, 10.915], [0.326, 6.712, 8.656], [3.479, 6.657, 6.08], [5.196, 9.309, 1.156], [4.168, 4.119, 6.589], [3.14, 10.602, 3.834], [0.782, 2.909, 5.23], [7.892, 4.862, 5.84], [2.474, 4.156, 3.595], [2.958, 5.344, 0.854], [0.861, 4.467, 9.906], [2.973, 1.863, 4.924], [3.304, 7.741, 11.026], [7.395, 4.91, 2.845], [0.107, 10.765, 9.225], [6.459, 1.761, 7.982], [2.906, 1.823, 2.003], [8.51, 0.554, 9.717], [9.262, 1.551, 4.866], [1.593, 9.222, 7.798], [3.217, 1.862, 7.813]], "Si": [[4.651, 5.573, 6.118], [3.524, 6.135, 10.672], [3.585, 0.39, 5.132], [7.451, 5.513, 7.214], [8.591, 8.241, 7.006], [1.338, 5.481, 8.761]]}}, "run_times": ["melt and quench on the learned potential PET-MAD-S 1.6 (with VASP's single points, to correct its pressure), 6 runs (98 to 103 atoms): 4,971 to 8,183 s each on 4 vCPUs (AMD EPYC, Intel Xeon).", "r²SCAN+rVV10 relaxation in VASP, 6 runs (98 to 103 atoms): 205 to 461 s each on 16 vCPUs (AMD EPYC, Intel Xeon).", "r²SCAN response to a field in VASP, 4 runs (98 to 103 atoms): 677 to 2,531 s each on 16 vCPUs (AMD EPYC, Intel Xeon).", "r²SCAN+rVV10 force constants in VASP, 4 runs (98 to 103 atoms): 644 to 779 s each on 16 vCPUs (AMD EPYC).", "r²SCAN+rVV10 elastic constants in VASP, 6 runs (98 to 103 atoms): 843 to 1,325 s each on 16 vCPUs (AMD EPYC, Intel Xeon).", "HSE06 levels in VASP, 4 runs (98 to 103 atoms): 119 to 224 s each on 16 vCPUs (AMD EPYC, Intel Xeon).", "r²SCAN optical spectrum in VASP, 4 runs (98 to 103 atoms): 490 to 801 s each on 16 vCPUs (AMD EPYC, Intel Xeon).", "r²SCAN response to a field in VASP (again, by damped steps, as the Born charges had missed their sum rule) (100 atoms): 1,581 s on 16 vCPUs (Intel Xeon)."]}